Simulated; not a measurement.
{"formula": "OsBeSi", "space_group": "I4mm", "property": "spin–orbit splittings at the band edges", "method": {"name": "r²SCAN with spin–orbit coupling", "program": "dft", "known_error": "In our tests on 11 semiconductors with no atom heavier than tellurium, r²SCAN's split-off energies were typically 5% under the measured ones (in Carrier and Wei, arXiv:cond-mat/0403409), while its gaps are usually too narrow, and its spin splittings have had only one test against measurement (Sakano et al., arXiv:1205.3005)."}, "notes": ["The bands, and so the gap, were made self-consistent with spin–orbit coupling, with no atom moved.", "Coordinates of k are in the reciprocal axes of the conventional cell.", "The remaining notes are on the crystal's structure and ground state.", "In an intermetallic compound, boride, carbide or silicide of a transition metal, the gap in r²SCAN can be too wide as well as too narrow."], "values": {"r²SCAN_gap_without_the_coupling_eV": 0.65, "r²SCAN_gap_with_the_coupling_eV": 0.66, "valence_top_at": "near k = (0.2, 0.2, 0)", "conduction_bottom_at": "near k = (0.26, 0.26, 1)", "valence_spin_splitting_meV": 77, "conduction_spin_splitting_meV": 51}, "structure": {"cell": {"a": 2.988, "c": 7.591}, "sites": [["Os", "2a", 0, 0, 0], ["Be", "2a", 0, 0, 0.3363], ["Si", "2a", 0, 0, 0.6712]], "relaxed_in": "r²SCAN", "starting_structure": "a calculated one, made by putting other elements into a structure from the Materials Project or the Crystallography Open Database and relaxing it with the learned potential PET-OMat"}, "ground_state": {"method": "r²SCAN", "program": "dft", "energy_above_hull_meV_per_atom": 7, "magnetic_order": "none"}, "notes_on_the_results": {"notes": ["Without the coupling, neither edge is a threefold level that lies clear of the other bands, so no split-off energy is given.", "Spins at the valence edge: the band's two branches lie 77 meV apart. The edge is a valley away from the k-points at which time reversal makes them meet, so it has no linear coefficient. Of such points the band comes nearest to the edge at the zone-boundary point k = (0, 0, 1), 70 meV lower, near which its branches part by 2αk, with α of 0.32 eV Å across [0 0 1] and next to nothing along it.", "Spins at the conduction edge: the band's two branches lie 51 meV apart. The edge is a valley away from the k-points at which time reversal makes them meet, so it has no linear coefficient.", "The remaining notes are on the crystal's structure and ground state.", "The crystal lies 7 meV per atom above another structure of this formula, one from our own calculations in space group Fdd2."]}, "run_times": {"this_property": ["r²SCAN+SOC single point with band energies (3 atoms, 400 k-points, with a search for the band edges over many further k-points): 11 s on 4 vCPUs (Intel Xeon)."]}}